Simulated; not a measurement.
{"formula": "CdZn2Se3", "space_group": "Cc", "property": "relaxed structure and formation energy", "method": {"name": "r²SCAN+rVV10", "program": "dft", "known_error": "On compounds with a large volume per atom in our tests, it missed measured formation enthalpies by 0.06 eV per atom and volumes by 1.7% on average. Its competing phases and elements may have used one too. Put on one zero, their energies agreed within 0.13 meV per atom in nine of ten, but about one magnetic run in fifty ended in another state."}, "notes": ["A learned potential took the relaxation's first steps, and DFT finished it. No distortion of lower symmetry was looked for, except any that an order of spins or orbitals brings, so the crystal may be unstable against one.", "The hull is built from a list of measured and predicted phases of these elements, in the same method. Most of those were relaxed by a learned potential and then loosely by DFT, which in a few left the potential's cell as it was.", "A label such as Zn1 counts that element's sites, in the structure's order.", "The formation energy is relative to hcp Cd, hcp Zn and trigonal Se.", "Our list of phases has no other structure of this formula, so none was compared.", "The gap in r²SCAN+rVV10 is typically 20 to 30% too narrow, by our tests."], "values": {"formation_energy_eV_per_atom": -0.788, "energy_above_hull_meV_per_atom": 7, "cohesive_energy_eV_per_atom": 2.92, "band_gap_eV": 1.51, "gap_is_direct": true, "least_direct_gap_eV": 1.51, "density_g_per_cm3": 5.48, "volume_Å3_per_atom": 24.25, "magnetic_order": "none", "dimensions_of_bonding": 3, "is_polar": true, "nearest_neighbours_Å": {"Zn–Se": 2.43, "Cd–Se": 2.62}, "neighbours": {"Cd": "4 Se (1 at 2.62 and 3 at 2.63 Å) [CdSe₄ tetrahedron]", "Zn1": "4 Se (1 at 2.43 and 3 at 2.45 Å) [ZnSe₄ tetrahedron, angles 105 to 112°]", "Zn2": "4 Se (1 at 2.44, 1 at 2.45 and 2 at 2.46 Å) [ZnSe₄ tetrahedron, angles 107 to 113°]", "Se1": "3 Zn at 2.45 Å and 1 Cd at 2.63 Å", "Se2": "3 Zn (1 at 2.45 and 2 at 2.46 Å) and 1 Cd at 2.63 Å", "Se3": "2 Zn at 2.43 and 2.44 Å and 2 Cd at 2.62 and 2.63 Å"}, "lowest_mixture_of_other_formulas": [{"formula": "ZnSe", "space_group": "F-43m", "share_of_atoms": 0.667, "formation_energy_eV_per_atom": -0.828, "structure_is_from": "the Materials Project"}, {"formula": "CdSe", "space_group": "P6_3mc", "share_of_atoms": 0.333, "formation_energy_eV_per_atom": -0.726, "structure_is_from": "the Materials Project"}], "energy_above_that_mixture_meV_per_atom": 7}, "structure": {"cell": {"a": 7.084, "b": 12.316, "c": 7.061, "beta": 109.12}, "sites": [["Cd", "4a", 0, 0.0866, 0], ["Zn", "4a", 0.0004, 0.4169, 0.0027], ["Zn", "4a", 0.0014, 0.2546, 0.5036], ["Se", "4a", 0.1069, 0.4185, 0.37], ["Se", "4a", 0.1348, 0.2615, 0.8719], ["Se", "4a", 0.1373, 0.0938, 0.3931]], "relaxed_in": "r²SCAN+rVV10", "before_relaxation": {"source": "a calculated one from the Alexandria database", "space_group": "Cc", "cell": {"a": 7.202, "b": 12.512, "c": 7.185, "beta": 109.21}, "sites": [["Cd", "4a", 0, 0.0869, 0], ["Zn", "4a", 0.0002, 0.4171, 0.0012], ["Zn", "4a", 0.0012, 0.2542, 0.5021], ["Se", "4a", 0.1072, 0.4182, 0.3688], ["Se", "4a", 0.1341, 0.2612, 0.8706], ["Se", "4a", 0.1369, 0.0931, 0.392]]}}, "notes_on_the_results": {"notes": ["Through its 4 Se, Cd shares corners with 2 Cd (Cd–Se–Cd 103°) and 10 Zn. Through its 4 Se, each Zn shares corners with 5 Cd and 7 Zn (Zn–Se–Zn 111 to 115°).", "The relaxed crystal is itself among the listed phases, one from Alexandria.", "No moments survive from a start with parallel spins.", "The band gap is direct, at Γ."]}, "run_times": {"relaxation_and_ground_state": ["The learned potential PET-MAD, first guess at the structure, which DFT may not use (12 atoms): 11 s on 4 vCPUs (Intel Xeon).", "r²SCAN+rVV10 single point, 2 runs (12 atoms): 9 s (36 k-points, spin-polarised) and 10 s (135 k-points) on 16 vCPUs (AMD EPYC).", "r²SCAN+rVV10 relaxation (12 atoms, 36 k-points, 5 steps): 49 s on 4 vCPUs (Intel Xeon Platinum 8259CL).", "r²SCAN+rVV10 single point with band energies, 2 runs (12 atoms, 36 k-points): 11 s (bands at 11 k-points) and 47 s (bands at 64 k-points) on 4 vCPUs.", "Together these used 13 vCPU-minutes."]}}